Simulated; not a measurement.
{"formula": "Sr2Mg(OH)6", "space_group": "P2_1/c", "property": "refractive index and optical absorption", "method": {"name": "r²SCAN by independent particles, moved to HSE06's gap, without excitons, local fields, phonons or spin–orbit coupling", "program": "dft", "known_error": "In our tests on 54 crystals with direct gaps over 1.2 eV, it missed the refractive index measured below the gap by 3% on average, while Abbe numbers were about a quarter too high, and absorption near the edge was often only half the measured."}, "notes": ["The onsets share the error of HSE06's gap. In our tests on 19 crystals other than halides to which it gave over 6 eV, HSE06 missed the measured gap, mostly an edge of absorption, by 0.65 eV on average, and was usually too narrow.", "The remaining notes are on the crystal's structure and ground state.", "The gap in r²SCAN is typically 20 to 30% too narrow, by our tests."], "structure": {"cell": {"a": 5.781, "b": 6.132, "c": 9.868, "beta": 125.14}, "sites": [["Sr", "4e", 0.2771, 0.073, 0.748], ["Mg", "2a", 0, 0, 0], ["O", "4e", 0.147, 0.0268, 0.2486], ["O", "4e", 0.2238, 0.7191, 0.0501], ["O", "4e", 0.3592, 0.2007, 0.0514], ["H", "4e", 0.2758, 0.1853, 0.4681], ["H", "4e", 0.3027, 0.5742, 0.8118], ["H", "4e", 0.3043, 0.699, 0.9885]], "relaxed_in": "r²SCAN", "starting_structure": "a guess, made by putting other elements into another crystal's structure, and relaxing or resizing it with learned potentials"}, "values": {"refractive_index_at_long_wavelengths": 1.63, "electronic_permittivity": 2.66, "refractive_index_at_589_nm": 1.65, "birefringence_at_long_wavelengths": 0.007, "birefringence_at_589_nm": 0.007, "abbe_number": 66, "onset_of_direct_absorption_at_1_per_μm_eV": 6.46, "onset_above_band_gap_eV": 0.07, "onset_of_direct_absorption_at_10_per_μm_eV": 7.3, "direct_absorption_at_589_nm_per_μm": 0, "efficiency_of_an_ideal_solar_cell_0.5_μm_thick_by_direct_absorption_percent": 0.0}, "ground_state": {"method": "r²SCAN", "program": "dft", "energy_above_hull_meV_per_atom": 0, "magnetic_order": "none"}, "notes_on_the_results": {"notes": ["Every transition is moved up by 1.09 eV, which makes the least direct gap 6.39 eV, as in HSE06. That is also its band gap.", "The transition across r²SCAN's least direct gap, at Γ, is allowed: its Kane energy 2|p|²/m is 1.98 eV, as a mean over polarisations. Another strong transition lies only 0.12 eV higher, and isn't counted.", "Some polarisation reaches 1 per μm at 6.40 eV, and at 6.75 eV all of them do, a spread of 0.35 eV. The first polarisation lies at 62° from a and the last at 25° from c, 88° apart.", "Up to 13 eV, the mean ε₂, smoothed by 0.1 eV, has a peak of 3.3 at 9.8 eV."]}, "run_times": {"this_property": ["HSE06 single point with band energies (30 atoms, 24 k-points, bands at 4 k-points): 21 s on 16 vCPUs (AMD EPYC).", "r²SCAN single point with independent-particle optics (30 atoms, 60 k-points, 163 bands, k·p interpolation between the k-points): 87 s on 4 vCPUs (Intel Xeon).", "r²SCAN single point with independent-particle optics (30 atoms, 60 k-points, 1 k-point for the optics, 69 empty bands): 11 s on 16 vCPUs (AMD EPYC).", "Together these used 14 vCPU-minutes."]}}